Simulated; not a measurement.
{"formula": "Tb2Ni2In", "space_group": "Cmmm", "property": "surface energy and work function", "of": {"face": "(0 1 0)", "termination": "half a plane of In, with Tb at 1.96 Å beneath it as cut"}, "method": {"name": "r²SCAN on a slab", "program": "our DFT code", "known_error": "In our r²SCAN tests, work functions were 0.2 eV too low on average and up to 0.7 (37 faces of 16 crystals), and five elements' mean surface energies within 21% of measurement; compounds' are untested."}, "notes": ["The slab has no spin, so any moment that Ni would take up at the face is left out.", "The surface stress is rough: in our test on one face of a metal, it went from 0.8 to 1.9 N/m with the mesh and the thickness.", "The cut leaves half of one plane on each side, and a face that ends in a whole plane can have very different values.", "The cut breaks 28.0 Tb–In (3.31 Å) and 7.0 Ni–In (2.85 Å) bonds per nm², for the two new faces together.", "The slab is bare and stoichiometric. A learned potential (PET-OMat) chose its cut and starting positions, from which r²SCAN relaxed it. A reconstruction may have been missed, and no other thickness was tried.", "The remaining notes are on the crystal's structure and ground state.", "Tb is calculated as trivalent, with its 4f electrons held in the core, so their moment and levels are left out. Its PAW file is pslibrary's, regenerated with an added f projector that was set by agreement with VASP."], "values": {"surface_energy_J_per_m2": 1.34, "work_function_eV": 4.29, "tensile_surface_stress_averaged_over_directions_N_per_m": 0.3, "outer_atoms_move_out_from_slab_middle_A": {"In": -0.14}}, "structure": {"cell": {"a": 3.866, "b": 14.235, "c": 3.689}, "sites": [["Tb", "4i", 0, 0.1377, 0], ["Ni", "4j", 0, 0.2998, 0.5], ["In", "2c", 0.5, 0, 0.5]], "relaxed_in": "r²SCAN", "starting_structure": "a calculated one from the Materials Project", "slab": {"atoms": 20, "thickness_A": 14.2, "surface_cell": {"a": 3.69, "b": 7.73, "gamma": 90.0}}}, "ground_state": {"method": "r²SCAN", "program": "our DFT code", "energy_above_hull_meV_per_atom": 0, "magnetic_order_without_4f_moments": "none"}, "notes_on_the_results": {"notes": ["Another cut of this face gives 1.23 J/m², as the mean of its two sides."]}, "run_times": {"this_property": ["The learned potential PET-OMat, first guess at the structure, which DFT may not use (5 atoms): 11 s on 4 vCPUs (AMD EPYC).", "The learned potential PET-OMat, screening and relaxations of candidate slabs, 3 runs (at most 112 atoms): from 29 s (1 face) to 2.5 min (12 faces) on 16 vCPUs, summing to 3.6 min.", "Our DFT code, r²SCAN relaxation in a fixed cell, 2 runs (cell with vacuum): 1.9 min (20 atoms, 50 k-points, 4 steps) and 2.7 min (10 atoms, 100 k-points, 5 steps) on 4 vCPUs.", "Our DFT code, r²SCAN relaxation in a fixed cell, 4 runs (cell with vacuum, 5 steps): from 44 s (20 atoms, 50 k-points) to 70 s (40 atoms, 30 k-points) on 16 vCPUs, summing to 3.6 min.", "Our DFT code, r²SCAN single point, 5 runs: from 51 s (5 atoms, 2,100 k-points) to 4.5 min (10 atoms, 210 k-points, cell with vacuum) on 4 vCPUs, summing to 10 min.", "Our DFT code, r²SCAN single point (10 atoms, 1,050 k-points): 4 s on one H100 GPU.", "Our DFT code, r²SCAN single point, 6 runs: from 17 s (10 atoms, 1,008 k-points) to 2.1 min (40 atoms, 60 k-points, cell with vacuum) on 16 vCPUs, summing to 6.7 min.", "Together these used 4.7 vCPU-hours and 4 s of an H100.", "These runs were for 6 cuts of its faces together."]}}